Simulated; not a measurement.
{"material": "amorphous SiO₂/largely crystalline HfO₂ with an oxide layer of 50% Sn and 50% Te", "family": "dipole layers between amorphous silica and largely crystalline hafnia", "design": {"dopant": "Sn", "codopant": "Te", "share": 50}, "added_cations_1e14_per_cm2": {"Sn": 3.63, "Te": 3.63}, "method": "Learned potentials made this structure. NEP89 quenched the two films, and PET-MAD relaxed them, and then, with every mass set to 25 u, melted the middle of the stack at 5000 K, held it at 3200 K for 4.5 ps, cooled it to 1400 K in 9 ps and then to 100 K, and relaxed it. r²SCAN at 500 eV (PAW, Γ point, dipole correction) then relaxed it for up to 12 steps, towards 0.12 eV/Å. Atoms tagged 0 stayed where the potentials put them, and those tagged 2 moved as one body. The undoped stacks' and crystalline oxides' values were calculated beforehand in the DFT code, with the same PAW files. A threshold shift is the vacuum step of a blank, which is the same stack with a layer of HfO₂, less this stack's.", "check_against_measurements": "This method missed its check: for six elements, differences between mean shifts were 0.32 V off, where 0.25 was allowed and predicting no change gives 0.44. That supports a large change's direction, and not its size. The other quantities are unchecked. No measured shift was compared for Sn. No measured shift was compared for Te.", "limits": "There is no silicon channel, gate metal or fixed charge, and the layer was put at the interface by hand. The potentials have no explicit long-range electrostatics. PET-MAD's energies favour large dipoles more than r²SCAN's do, so it probably exaggerates differences between layers. The slab's free faces can set its gap. The melt's height is fixed by an assumed volume for each oxide, which the added thickness mostly repeats.", "note": "This is one small glass. Its step scatters from glass to glass by 0.6 to 1.2 V, depending on the layer, so only the mean of many is a prediction. A state's shares are as the DFT code divides it among the atoms, and another division would give other shares.", "zero_of_the_shifts": "The blank only adds HfO₂ to HfO₂, which should shift nothing, yet its vacuum step lies 0.26 ± 0.05 V from that of the stack with no layer, for an unknown cause. So the zero of these shifts is unsure by about that much, and those from the blank were mostly more negative than the measured ones.", "threshold_shift_of_all_cells_V": {"mean": -0.39, "standard_error": 0.078, "cells": 126, "mean_from_the_stack_with_no_layer": -0.134}, "r2SCAN": {"vacuum_step_hafnia_less_silica_eV": -0.649, "slab_gap_eV": 2.825, "highest_filled_state_shares": {"Si": 0.0, "O": 0.95, "Hf": 0.05, "Sn": 0.0, "Te": 0.0}, "lowest_empty_state_shares": {"Si": 0.03, "O": 0.58, "Hf": 0.02, "Sn": 0.35, "Te": 0.01}, "threshold_shift_V": -1.268, "largest_force_left_eV_per_angstrom": 0.098, "dopants": {"Sn": {"effective_coordination_number": 5.02, "oxygen_bond_angstrom": 2.029, "share_of_its_oxygens_on_Si": 0.35, "share_of_its_oxygens_on_Hf": 0.53}, "Te": {"effective_coordination_number": 3.18, "oxygen_bond_angstrom": 1.911, "share_of_its_oxygens_on_Si": 0.25, "share_of_its_oxygens_on_Hf": 0.58}}, "Si_O_Si_bridges": 43, "oxygens_on_one_Si": 10, "O_O_bonds": 0}, "structure_from_the_learned_potentials": {"cell_angstrom": [10.5, 10.5, 30.0], "elements": "Si Si O O Si O Si O O O O O Si O O O Si O O O O Si O O Si O O O O O Si O O O O O O Si O O Si O O O Si O O O O O O Si O Si O O O Si O Si Si O Si Si Si Si Si O Si O Si O O O O Hf O Hf O O Hf O O Hf Hf Hf O Hf Hf O Hf O O O O O O O O Hf Hf O O O Hf Hf O Hf O O O O O Hf O O Hf Hf O O O Hf O O O O O Hf O O O Hf Hf O O O O Hf Hf Hf O O O O Sn O O O O O O Sn O O Te O Te O O O O Te O O Sn Te Sn O", "tags": "111011001010100101001111001110011000111011100111001000000111101000000110222122221111121121111222212122212212221121122211112111211122212211212121111111111111111111111111", "positions_angstrom": [[8.867, 8.695, 11.367], [7.7, 5.324, 12.996], [9.372, 7.748, 10.146], [8.092, 8.083, 7.878], [0.065, 2.113, 8.909], [8.58, 2.454, 15.976], [3.524, 4.917, 7.904], [3.116, 3.634, 6.96], [3.855, 5.638, 11.799], [4.098, 6.416, 5.412], [1.697, 9.347, 18.52], [0.769, 2.7, 5.983], [8.681, 7.874, 14.214], [2.774, 8.664, 6.382], [2.64, 6.227, 7.545], [7.626, 1.495, 9.859], [5.498, 5.743, 6.044], [10.089, 2.23, 10.481], [1.29, 6.825, 5.456], [4.812, 10.078, 5.976], [6.087, 7.018, 10.022], [4.322, 4.434, 10.779], [8.559, 6.25, 14.048], [5.348, 9.601, 10.115], [6.309, 0.128, 6.17], [5.06, 5.32, 7.551], [5.106, 8.78, 16.374], [10.494, 0.464, 16.932], [3.409, 4.585, 9.465], [6.863, 2.955, 7.614], [2.055, 2.389, 6.939], [5.093, 1.695, 9.308], [10.489, 0.864, 14.02], [10.346, 6.828, 7.797], [1.585, 2.335, 8.497], [8.13, 5.674, 8.891], [3.293, 0.652, 10.839], [6.222, 1.222, 13.606], [5.423, 1.2, 12.208], [6.619, 6.899, 5.988], [9.107, 0.92, 10.146], [9.92, 0.602, 8.741], [7.962, 5.709, 11.448], [3.594, 10.123, 8.411], [2.75, 7.057, 6.151], [9.42, 8.319, 12.831], [5.909, 4.478, 10.344], [5.512, 10.383, 14.421], [6.418, 1.572, 5.411], [9.166, 7.465, 5.556], [7.77, 1.081, 13.485], [3.431, 10.082, 6.805], [10.021, 4.987, 6.046], [7.791, 7.989, 6.271], [2.642, 0.963, 6.441], [6.151, 4.342, 5.437], [6.517, 0.387, 7.755], [5.855, 8.34, 10.941], [7.324, 10.264, 16.373], [4.344, 0.27, 9.659], [3.853, 1.605, 12.022], [9.66, 3.036, 7.966], [7.013, 5.675, 10.124], [9.029, 7.041, 8.718], [10.364, 6.546, 6.186], [6.956, 3.012, 5.98], [6.589, 1.735, 8.641], [8.534, 3.008, 5.584], [9.867, 3.431, 6.391], [7.942, 3.796, 13.294], [6.323, 9.382, 15.525], [7.341, 9.453, 5.718], [5.992, 7.299, 24.583], [8.384, 9.048, 22.576], [3.184, 0.298, 24.53], [0.342, 3.75, 19.181], [5.663, 2.049, 22.772], [9.801, 0.295, 23.061], [5.992, 0.299, 24.583], [3.135, 9.05, 22.573], [5.308, 7.233, 18.665], [9.302, 10.227, 11.157], [1.138, 6.145, 16.007], [8.222, 1.953, 20.464], [5.454, 3.864, 19.305], [7.136, 9.048, 24.16], [1.549, 5.507, 18.744], [2.914, 2.054, 20.485], [4.55, 7.299, 23.056], [4.854, 8.071, 12.187], [8.292, 9.142, 20.391], [7.159, 8.366, 14.553], [6.525, 5.86, 19.542], [5.663, 5.548, 22.771], [3.134, 2.05, 22.574], [0.742, 0.295, 24.586], [3.134, 5.552, 22.574], [0.663, 3.718, 17.072], [8.432, 3.8, 24.535], [8.308, 5.424, 20.357], [1.888, 5.546, 24.161], [5.992, 3.8, 24.585], [0.413, 9.047, 22.773], [6.623, 8.732, 19.292], [7.137, 5.548, 24.161], [1.887, 2.046, 24.161], [4.095, 5.408, 18.889], [7.137, 2.048, 24.162], [0.742, 3.797, 24.589], [3.183, 3.798, 24.529], [7.018, 0.294, 20.847], [4.309, 7.312, 20.726], [8.384, 2.05, 22.577], [0.45, 0.333, 19.13], [7.072, 3.598, 20.457], [3.184, 7.299, 24.532], [9.8, 7.296, 23.061], [4.551, 3.8, 23.057], [1.795, 0.248, 20.708], [4.304, 0.212, 20.963], [9.044, 7.301, 20.789], [2.786, 5.695, 20.518], [0.412, 5.546, 22.774], [9.079, 9.888, 18.707], [4.515, 2.017, 19.222], [4.214, 9.184, 18.835], [0.412, 2.047, 22.776], [9.211, 2.38, 14.139], [5.378, 3.643, 17.238], [9.641, 0.301, 20.929], [0.744, 7.296, 24.586], [1.889, 9.045, 24.16], [9.8, 3.796, 23.062], [10.493, 3.982, 14.455], [8.433, 7.299, 24.536], [8.433, 0.297, 24.534], [9.574, 3.716, 20.931], [2.816, 8.972, 20.458], [4.552, 0.3, 23.058], [5.6, 0.202, 19.416], [5.662, 9.049, 22.77], [3.609, 0.733, 16.907], [8.384, 5.551, 22.576], [1.722, 7.36, 20.712], [8.526, 0.985, 17.35], [1.782, 3.861, 20.667], [7.282, 8.712, 11.552], [2.998, 1.372, 13.389], [3.846, 3.146, 11.59], [6.142, 5.814, 13.252], [3.308, 7.202, 17.38], [0.356, 9.958, 15.28], [9.688, 8.365, 15.371], [7.038, 1.52, 18.637], [10.119, 4.902, 16.046], [4.279, 3.864, 20.962], [6.035, 4.759, 15.898], [2.259, 9.453, 15.277], [4.36, 5.132, 15.01], [1.577, 2.036, 18.942], [6.054, 6.333, 16.939], [4.405, 6.565, 13.359], [9.324, 5.055, 18.738], [5.49, 2.34, 14.584], [3.143, 9.224, 17.072], [2.604, 5.425, 17.155], [3.914, 1.167, 15.092], [9.544, 2.054, 18.878]]}, "structure_after_r2SCAN": {"cell_angstrom": [10.5, 10.5, 30.0], "elements": "Si Si O O Si O Si O O O O O Si O O O Si O O O O Si O O Si O O O O O Si O O O O O O Si O O Si O O O Si O O O O O O Si O Si O O O Si O Si Si O Si Si Si Si Si O Si O Si O O O O Hf O Hf O O Hf O O Hf Hf Hf O Hf Hf O Hf O O O O O O O O Hf Hf O O O Hf Hf O Hf O O O O O Hf O O Hf Hf O O O Hf O O O O O Hf O O O Hf Hf O O O O Hf Hf Hf O O O O Sn O O O O O O Sn O O Te O Te O O O O Te O O Sn Te Sn O", "tags": "111011001010100101001111001110011000111011100111001000000111101000000110222122221111121121111222212122212212221121122211112111211122212211212121111111111111111111111111", "positions_angstrom": [[8.939, 8.686, 11.369], [7.954, 5.176, 13.029], [9.391, 7.742, 10.129], [8.092, 8.083, 7.878], [0.067, 2.118, 8.913], [8.827, 2.017, 16.074], [3.524, 4.917, 7.904], [3.116, 3.634, 6.96], [4.106, 5.493, 11.888], [4.098, 6.416, 5.412], [2.162, 8.939, 18.516], [0.769, 2.7, 5.983], [9.103, 7.7, 14.163], [2.774, 8.664, 6.382], [2.64, 6.227, 7.545], [7.64, 1.498, 9.845], [5.498, 5.743, 6.044], [10.092, 2.236, 10.481], [1.29, 6.825, 5.456], [4.812, 10.078, 5.976], [6.166, 6.911, 10.17], [4.405, 4.312, 10.783], [8.936, 6.094, 13.963], [5.356, 9.455, 10.137], [6.309, 0.128, 6.17], [5.06, 5.32, 7.551], [5.3, 8.295, 15.992], [10.811, 0.076, 16.984], [3.471, 4.578, 9.482], [6.863, 2.955, 7.614], [2.055, 2.389, 6.939], [5.112, 1.621, 9.338], [10.699, 0.671, 14.034], [10.346, 6.828, 7.797], [1.585, 2.335, 8.497], [8.13, 5.674, 8.891], [3.396, 0.525, 10.925], [6.409, 1.073, 13.64], [5.57, 1.114, 12.252], [6.619, 6.899, 5.988], [9.115, 0.926, 10.15], [9.926, 0.609, 8.74], [8.096, 5.482, 11.442], [3.594, 10.123, 8.411], [2.75, 7.057, 6.151], [9.646, 8.249, 12.736], [5.986, 4.35, 10.307], [5.859, 10.129, 14.374], [6.418, 1.572, 5.411], [9.166, 7.465, 5.556], [7.96, 0.985, 13.455], [3.431, 10.082, 6.805], [10.021, 4.987, 6.046], [7.791, 7.989, 6.271], [2.642, 0.963, 6.441], [6.151, 4.342, 5.437], [6.517, 0.387, 7.755], [5.926, 8.261, 11.042], [7.375, 9.905, 16.657], [4.387, 0.175, 9.691], [3.986, 1.487, 12.099], [9.66, 3.036, 7.966], [7.086, 5.564, 10.171], [9.029, 7.041, 8.718], [10.364, 6.546, 6.186], [6.956, 3.012, 5.98], [6.589, 1.735, 8.641], [8.534, 3.008, 5.584], [9.867, 3.431, 6.391], [8.154, 3.663, 13.416], [6.602, 9.105, 15.501], [7.341, 9.453, 5.718], [6.455, 6.804, 24.705], [8.847, 8.553, 22.698], [3.647, -0.197, 24.652], [0.772, 3.28, 19.263], [6.126, 1.554, 22.894], [10.264, -0.2, 23.183], [6.454, -0.196, 24.705], [3.597, 8.555, 22.696], [5.776, 6.758, 18.958], [9.314, 10.228, 11.148], [1.654, 5.74, 16.137], [8.692, 1.485, 20.601], [5.958, 3.353, 19.448], [7.598, 8.553, 24.282], [2.015, 5.012, 18.839], [3.346, 1.584, 20.598], [5.013, 6.804, 23.178], [4.975, 7.97, 12.335], [8.762, 8.671, 20.525], [7.644, 8.241, 14.605], [6.975, 5.356, 19.749], [6.126, 5.053, 22.893], [3.597, 1.555, 22.696], [1.205, -0.2, 24.708], [3.597, 5.057, 22.696], [0.977, 3.305, 17.141], [8.895, 3.305, 24.657], [8.772, 4.942, 20.514], [2.35, 5.051, 24.283], [6.454, 3.305, 24.707], [0.875, 8.552, 22.895], [7.078, 8.248, 19.507], [7.6, 5.053, 24.283], [2.35, 1.551, 24.283], [4.55, 4.916, 19.02], [7.599, 1.553, 24.284], [1.205, 3.302, 24.711], [3.645, 3.303, 24.651], [7.486, -0.167, 20.955], [4.774, 6.837, 20.873], [8.846, 1.555, 22.699], [0.878, -0.123, 19.185], [7.53, 3.118, 20.658], [3.646, 6.804, 24.654], [10.262, 6.801, 23.183], [5.014, 3.305, 23.179], [2.237, -0.244, 20.767], [4.766, -0.291, 21.062], [9.516, 6.822, 20.92], [3.234, 5.18, 20.642], [0.874, 5.052, 22.896], [9.457, 9.468, 18.791], [4.938, 1.55, 19.343], [4.715, 8.722, 18.893], [0.874, 1.552, 22.898], [9.403, 2.176, 14.244], [6.034, 3.4, 17.39], [10.114, -0.187, 21.03], [1.206, 6.801, 24.708], [2.351, 8.55, 24.282], [10.262, 3.301, 23.184], [10.732, 3.738, 14.583], [8.896, 6.804, 24.658], [8.896, -0.198, 24.656], [10.047, 3.229, 21.043], [3.286, 8.515, 20.562], [5.014, -0.195, 23.18], [6.068, -0.25, 19.524], [6.125, 8.554, 22.892], [4.247, 0.27, 17.009], [8.846, 5.056, 22.698], [2.215, 6.894, 20.779], [8.838, 0.556, 17.453], [2.215, 3.374, 20.774], [7.36, 8.667, 11.622], [3.201, 1.208, 13.497], [3.915, 3.011, 11.578], [6.436, 5.795, 13.342], [3.763, 6.776, 17.552], [0.749, 9.8, 15.252], [10.252, 8.097, 15.226], [7.444, 1.171, 18.803], [10.562, 4.633, 16.211], [4.725, 3.384, 21.08], [6.509, 4.606, 16.066], [2.7, 9.438, 15.33], [4.82, 5.017, 15.284], [2.015, 1.569, 19.021], [6.592, 6.119, 17.172], [4.664, 6.406, 13.453], [9.749, 4.593, 18.866], [5.639, 2.054, 14.705], [3.638, 8.807, 17.127], [3.122, 5.005, 17.281], [4.146, 0.702, 15.145], [9.973, 1.588, 18.97]]}, "run_times": ["melt and quench of 2 cells with the learned potential PET-MAD, 64 runs (168 atoms): 2,907 to 5,144 s each on 4 vCPUs (AMD EPYC).", "r²SCAN relaxation, 128 runs (168 atoms): 144 to 926 s each on 16 vCPUs (AMD EPYC, Intel Xeon).", "HSE06 single point, 4 runs (168 atoms): 432 to 620 s each on 16 vCPUs (AMD EPYC)."]}